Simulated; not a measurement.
{"formula": "Sn2B2O5", "space_group": "P1", "property": "spin–orbit splittings at the band edges", "method": {"name": "r²SCAN with spin–orbit coupling", "program": "dft", "known_error": "In our tests on 11 semiconductors with no atom heavier than tellurium, r²SCAN's split-off energies were typically 5% under the measured ones (in Carrier and Wei, arXiv:cond-mat/0403409), while its gaps are usually too narrow, and its spin splittings have had only one test against measurement (Sakano et al., arXiv:1205.3005)."}, "notes": ["The bands, and so the gap, were made self-consistent with spin–orbit coupling, with no atom moved.", "Coordinates of k are in the reciprocal axes of the conventional cell.", "The remaining notes are on the crystal's structure and ground state.", "The gap in r²SCAN is typically 20 to 30% too narrow, by our tests."], "structure": {"cell": {"a": 6.851, "b": 7.158, "c": 7.808, "alpha": 76.76, "beta": 77.17, "gamma": 72.99}, "sites": [["Sn", "1a", 0, 0, 0], ["Sn", "1a", 0.003, 0.0504, 0.5154], ["Sn", "1a", 0.1807, 0.5266, 0.3263], ["Sn", "1a", 0.5665, 0.9472, 0.8605], ["Sn", "1a", 0.6698, 0.468, 0.648], ["Sn", "1a", 0.7456, 0.4684, 0.179], ["B", "1a", 0.0379, 0.6313, 0.7962], ["B", "1a", 0.1864, 0.2974, 0.6969], ["B", "1a", 0.1968, 0.3375, 1.0013], ["B", "1a", 0.4974, 0.8446, 0.3984], ["B", "1a", 0.5226, 0.1455, 0.1619], ["B", "1a", 0.533, 0.1466, 0.4837], ["O", "1a", 0.0143, 0.259, 0.0804], ["O", "1a", 0.0453, 0.1679, 0.7296], ["O", "1a", 0.0676, 0.5101, 0.6732], ["O", "1a", 0.1181, 0.5547, 0.9507], ["O", "1a", 0.3061, 0.2517, 0.8409], ["O", "1a", 0.3227, 0.2792, 0.521], ["O", "1a", 0.3335, 0.3052, 0.1322], ["O", "1a", 0.4745, 0.9525, 0.2322], ["O", "1a", 0.5006, 0.6479, 0.4407], ["O", "1a", 0.5268, 0.9387, 0.5238], ["O", "1a", 0.6173, 0.2021, 0.2935], ["O", "1a", 0.6654, 0.1646, 0.6024], ["O", "1a", 0.6719, 0.1241, 0.9962], ["O", "1a", 0.903, 0.4072, 0.4052], ["O", "1a", 0.9259, 0.8256, 0.7657]], "relaxed_in": "r²SCAN", "starting_structure": "a guess, made by putting other elements into another crystal's structure, and relaxing or resizing it with learned potentials"}, "values": {"r²SCAN_gap_without_the_coupling_eV": 2.62, "r²SCAN_gap_with_the_coupling_eV": 2.6, "valence_top_at": "near k = (0.15, −0.19, 0.46)", "conduction_bottom_at": "zone-boundary point k = (0, 0.5, 0)", "valence_spin_splitting_meV": 7, "conduction_spin_splitting_meV": 0, "conduction_spin_splitting_coefficient_α_eV_Å": 0.05}, "ground_state": {"method": "r²SCAN", "program": "dft", "energy_above_hull_meV_per_atom": 31, "magnetic_order": "none"}, "notes_on_the_results": {"notes": ["Without the coupling, neither edge is a threefold level that lies clear of the other bands, so no split-off energy is given.", "Spins at the valence edge: the band's two branches lie 6.8 meV apart. The edge is a valley away from the k-points at which time reversal makes them meet, so it has no linear coefficient.", "Spins at the conduction edge: the band's two branches lie within 1 meV of each other. Near the zone-boundary point k = (0, 0.5, 0) they part by 2αk, with a linear coefficient α of 0.05 eV Å along [2 2 1], under 0.05 roughly along [2 −3 2], and next to nothing at right angles to both. The spins mix Rashba's pattern with a radial one. Their component along any one axis makes up at most 61% of their squared length, with each direction of k weighted by its splitting squared. Rashba's pattern makes up 59% of the spins' squared length, with the same weights."]}, "run_times": {"this_property": ["r²SCAN+SOC single point with band energies (27 atoms, 36 k-points, with a search for the band edges over many further k-points): 2.0 min on 16 vCPUs (AMD EPYC)."]}}